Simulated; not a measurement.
{"formula": "Sc8As3SeS4", "space_group": "R-3m", "property": "relaxed structure and formation energy", "method": {"name": "r²SCAN", "program": "dft", "known_error": "On compounds other than oxides and halides in our tests, it missed measured formation enthalpies by 0.06 eV per atom and volumes by 1.6% on average. Its competing phases and elements may have used any of our builds. Put on one zero, their energies agreed within 0.13 meV per atom in nine of ten, but about one magnetic run in fifty ended in another state."}, "notes": ["A learned potential took the relaxation's first steps, and DFT finished it. No distortion of lower symmetry was looked for, except any that an order of spins or orbitals brings, so the crystal may be unstable against one.", "The hull is built from a list of measured and predicted phases of these elements, in the same method. Most of those were relaxed by a learned potential and then loosely by DFT, which in a few left the potential's cell as it was.", "In our tests the cohesive energies of 22 transition metals missed by 0.4 eV per atom on average, and a compound carries its elements' errors in proportion.", "The states at the Fermi level are averaged over about 0.1 eV.", "A label such as Sc1 counts that element's sites, in the structure's order.", "The formation energy is relative to hcp Sc (ferromagnetic in r²SCAN, unlike the real metal; the moments lower that metal by about 40 meV per Sc atom), black As (not its usual form), trigonal Se and orthorhombic S₈.", "Our list of phases has no other structure of this formula, so none was compared."], "structure": {"cell": {"a": 7.563, "c": 18.488}, "sites": [["Sc", "6c", 0, 0, 0.2506], ["Sc", "18h", 0.1624, 0.8376, 0.0804], ["As", "9d", 0.5, 0, 0.5], ["Se", "3b", 0, 0, 0.5], ["S", "3a", 0, 0, 0], ["S", "9e", 0.5, 0, 0]], "relaxed_in": "r²SCAN", "before_relaxation": {"source": "a calculated one from the Alexandria database", "space_group": "R-3m", "cell": {"a": 7.575, "c": 18.537}, "sites": [["Sc", "6c", 0, 0, 0.2511], ["Sc", "18h", 0.1625, 0.8375, 0.0799], ["As", "9d", 0.5, 0, 0.5], ["Se", "3b", 0, 0, 0.5], ["S", "3a", 0, 0, 0], ["S", "9e", 0.5, 0, 0]]}}, "values": {"formation_energy_eV_per_atom": -1.898, "energy_above_hull_meV_per_atom": 15, "cohesive_energy_eV_per_atom": 5.35, "band_gap_eV": 0.0, "states_at_fermi_level_per_eV_per_atom": 0.44, "unenhanced_sommerfeld_coefficient_mJ_per_K2_per_mol_of_atoms": 1.03, "density_g_per_cm3": 4.31, "volume_Å3_per_atom": 19.08, "magnetic_order": "none", "dimensions_of_bonding": 3, "is_polar": false, "nearest_neighbours_Å": {"Sc–S": 2.6, "Sc–As": 2.68, "Sc–Se": 2.75}, "neighbours": {"Sc1": "3 S at 2.67 Å and 3 As at 2.68 Å [ScS₃As₃ octahedron]", "Sc2": "3 S (1 at 2.60 and 2 at 2.67 Å), 2 As at 2.68 Å, 1 Se at 2.75 Å and 12 Sc at 3.66 to 3.90 Å [ScS₃As₂Se octahedron]", "As": "6 Sc at 2.68 Å", "Se": "6 Sc at 2.75 Å", "S1": "6 Sc at 2.60 Å", "S2": "6 Sc at 2.67 Å"}, "lowest_mixture_of_other_formulas": [{"formula": "Sc3As2S", "space_group": "Immm", "share_of_atoms": 0.562, "formation_energy_eV_per_atom": -1.797, "structure_is_from": "OQMD"}, {"formula": "Sc2SeS", "space_group": "P6_3/mmc", "share_of_atoms": 0.25, "formation_energy_eV_per_atom": -2.017, "structure_is_by_analogy": true}, {"formula": "ScS", "space_group": "P6_3/mmc", "share_of_atoms": 0.188, "formation_energy_eV_per_atom": -2.123, "structure_is_by_analogy": true}], "energy_above_that_mixture_meV_per_atom": 15}, "notes_on_the_results": {"notes": ["Through its 3 As and 3 S, Sc1 shares edges with 12 Sc, and corners with 6 Sc (Sc–S/As–Sc 180°). Through its 2 As, 1 Se and 3 S, Sc2 shares edges with 12 Sc, and corners with 6 Sc (Sc–S/As/Se–Sc 180°).", "No lower state came from starting with parallel or opposed spins."]}, "run_times": {"relaxation_and_ground_state": ["The learned potential PET-MAD, first guess at the structure, which DFT may not use (16 atoms): 16 s on 4 vCPUs (AMD EPYC).", "r²SCAN single point, 9 runs (16 atoms): from 12 s (5×5×5 k-mesh, light settings) to 31 s (5×5×5 k-mesh, spin-polarised, light settings) on 4 vCPUs (AMD EPYC), summing to 3.0 min.", "r²SCAN single point, 3 runs: from 10 s (32 atoms, 64 k-points, spin-polarised, light settings) to 15 s (16 atoms, 9×9×9 k-mesh) on 16 vCPUs (AMD EPYC), summing to 36 s.", "r²SCAN relaxation (16 atoms, 5×5×5 k-mesh, 5 steps): 15 s on 16 vCPUs (AMD EPYC).", "r²SCAN single point with band energies (16 atoms, 196 k-points, bands at 101 k-points): 19 s on 16 vCPUs (AMD EPYC).", "Together these used 32 vCPU-minutes."]}}